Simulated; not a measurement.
{"formula": "Rh2CdGa", "space_group": "P4/mmm", "property": "optical response and colour of a metal", "method": {"name": "r²SCAN", "program": "dft", "known_error": "In our tests on 21 metals, its reflectance near 633 nm missed the measured one by 4 percentage points in the median, but by 19 to 28 in copper, TiN and AuAl₂, and in an earlier test by 38 in VN."}, "notes": ["The spectrum is that of independent particles, without local fields or spin–orbit coupling. The free electrons' damping isn't calculated, but taken as 0.1 eV. The transitions between bands are smeared by 0.1 eV, and their lifetimes, which would smooth peaks and dips, are left out.", "A reflectance is a flat surface's at normal incidence, and the colour is that of its mirror reflection in daylight. They and ε are means over polarisations. The film is free-standing and has that mean ε, and the sunlight is AM1.5G. The sphere is far smaller than the wavelength, and a value for a range is a mean over photon energy.", "The lowest plasmon is taken as the first energy at which ε₁ rises through zero with an ε₂ under 2, or under 5 if that zero is sharp. The strongest peak of energy loss can lie far higher. Over 8 eV ε₁ often grazes zero, so the plasmon can be many eV wide, and another zero could have counted. Its energy hasn't been tested against measurement."], "structure": {"cell": {"a": 3.035, "c": 6.451}, "sites": [["Rh", "2g", 0, 0, 0.2792], ["Cd", "1c", 0.5, 0.5, 0], ["Ga", "1d", 0.5, 0.5, 0.5]], "relaxed_in": "r²SCAN", "starting_structure": "a calculated one from the Open Quantum Materials Database"}, "values": {"unscreened_plasma_energy_of_free_electrons_eV": 5.43, "least_unscreened_plasma_energy_over_polarisations_eV": 4.98, "polarisation_of_plasmon_and_onset": "across c", "lowest_plasmon_eV": 12.68, "interband_onset_eV": null, "reflectance_percent": {"450 nm": 52, "550 nm": 53, "633 nm": 54, "650 nm": 54}, "permittivity_at_633_nm": {"ε1": -0.85, "ε2": 19}, "interband_ε2": {"0.5 eV": 22, "0.75 eV": 17, "1 eV": 18, "1.25 eV": 19, "1.5 eV": 20, "2 eV": 18, "3 eV": 11, "5 eV": 5.8}, "plasmonic_quality_−ε1/ε2_at_633_nm": 0.05, "colour_CIELAB": {"L*": 78, "a*": -1, "b*": 1, "C*": 1}, "sunlight_absorbed_by_an_opaque_piece_percent": 42, "daylight_through_a_10_nm_film_percent": 25, "width_of_hyperbolic_range_eV": 0.0, "absorption_of_a_small_sphere_in_water_um2_per_um3": {"400 to 700 nm": 18, "700 to 1350 nm": 6.7}, "mean_interband_ε2_from_800_to_2500_nm": 19}, "ground_state": {"method": "r²SCAN", "program": "dft", "energy_above_hull_meV_per_atom": 0, "magnetic_order": "none"}, "notes_on_the_results": {"notes": ["The free electrons' plasma energy is 5.43 eV (5.6 across c and 5.0 along c). The plasmon is given for light polarised across c, where the crystal conducts best. That polarisation's ε₁ first rises through zero at 1.39 eV, but with an ε₂ of 19 that is too damped to count as a plasmon. The lowest zero that is sharp, or has little loss, is the plasmon at 12.68 eV.", "Up to 8 eV, the mean ε₂ of the transitions between bands has local peaks of 20 at 1.7 eV and 7.7 at 5.3 eV. For light polarised across c, the ε₂ of the transitions between bands is already over 1 at 0.3 eV, the lowest energy that is looked at, so no onset is given. A clear window, in which it stays under 1 just above the plasmon, is looked for only where the plasmon lies under 5 eV.", "At 633 nm, depending on the polarisation, it reflects 53% across c and 56% along c, a contrast of 3 points.", "Between 0.5 and 5 eV, a small sphere of it in water absorbs with its most prominent peak at 3.95 eV, where its cross-section for each volume is 58 μm² per μm³ and ε is −1.3 + 5.5i for the polarisation that absorbs most. The sphere's plasmon needs ε₁ near −3.5 and a small ε₂.", "From 3.55 eV to 4.18 eV, ε₁ is negative for one polarisation and positive for another, and that is the widest of several such stretches. But to count as hyperbolic it has to be larger in size than ε₂ in both, and no such range is 0.05 eV wide. Within that stretch it comes nearest at 3.98 eV, where ε is −1.1 + 5.4i across c and 1.3 + 6.6i along c."]}, "run_times": {"this_property": ["r²SCAN single point with independent-particle optics (4 atoms, 968 k-points, 484-point k-mesh for the optics, 63 bands, k·p interpolation between the k-points): 18 s on 4 vCPUs (AMD EPYC)."]}}